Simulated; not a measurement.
{"formula": "HfTa5Mo4", "space_group": "P4/mmm", "property": "Bader charges", "method": {"name": "r²SCAN, with Bader's analysis of the density", "program": "our DFT code", "known_error": "In our tests on over 100 crystals, our DFT code's and VASP's mean charges of an element differed by 0.01 e in the median, and by about 0.3 e at most, in perchlorates, where our DFT code's match a calculation with all the electrons."}, "notes": ["Sites are numbered by element in the order of the structure's list, and are given only where an element's atoms differ by 0.05 e or more.", "A Bader charge is not an oxidation state: in a salt it's usually smaller, and in an alloy it also counts how the atoms share the space.", "Our own script averages the atoms' charges, and gives any maximum of the density on a bond between two like atoms of a non-metal or metalloid to those atoms.", "Electrons between the atoms, as in an electride, count as an atom's unless the density has a maximum there.", "The values leave out spin–orbit coupling."], "structure": {"cell": {"a": 3.237, "c": 16.526}, "sites": [["Hf", "1a", 0, 0, 0], ["Ta", "1d", 0.5, 0.5, 0.5], ["Ta", "2h", 0.5, 0.5, 0.1174], ["Ta", "2h", 0.5, 0.5, 0.3068], ["Mo", "2g", 0, 0, 0.2078], ["Mo", "2g", 0, 0, 0.4034]], "relaxed_in": "r²SCAN", "starting_structure": "a calculated one from the Alexandria database"}, "values": {"mean_charges_e": {"Hf": 0.77, "Ta": 0.32, "Mo": -0.59}, "charges_of_unlike_sites_e": {"Ta1": 0.57, "Ta2": -0.07, "Ta3": 0.58}, "mean_basin_volumes_Å3": {"Hf": 16.7, "Ta": 16.9, "Mo": 17.9}}, "ground_state": {"method": "r²SCAN", "program": "our DFT code", "energy_above_hull_meV_per_atom": 41, "magnetic_order": "none"}, "run_times": {"this_property": ["Our DFT code, r²SCAN single point with Bader charges (10 atoms, 484 k-points): 41 s on 4 vCPUs (AMD EPYC)."]}}